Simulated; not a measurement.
{"series": "Nb through openings in monolayer GaSe", "what_changes": "the opening", "about": "These values are gathered from the members' own records, and the series may have further members that aren't given here. A pair of members is compared in the methods that have both. The methods disagree on it if two put it in opposite orders, each by more than any stated margin, and it's otherwise too close to tell if one is within that margin. Signs are counted likewise. A percentage is null where the mean size is within the margin. Agreement between methods doesn't show that they're right.", "quantities": [{"quantity": "the barrier for one neutral atom to pass through, from where it lands on the upper face (0 where it falls into the opening; a low one can hide a deep trap, as it leaves out the energy to get away), in eV", "methods_and_checks": ["Plane-wave PAW DFT in our DFT code, on a neutral, free-standing sheet. r²SCAN+rVV10 (in TaS₂ and NbS₂, rev-vdW-DF2) relaxed the minima and paths, which the learned potential PET-MAD-S 1.6 proposed, and the other functionals are single points at its structures. The barriers are unchecked, as we found no measured one for a metal's passage through a known opening. Against related measurements, mostly on supported sheets or bulk crystals, r²SCAN+rVV10 missed two of our marks. Taking a top under the free atom's energy plus 0.3 eV as passable, it gave 4 of 5 reported outcomes (3 of them inferred with DFT's help), but not the only one that was blocked, Au at bilayer silica. For K on graphene it gave a binding 46% (0.46 eV) stronger, and a height just over 7% lower, than those on graphite, against marks of 25% and 7%. It met our marks on 6 bond lengths in graphene's holes (1.2% off on average; 4 are EXAFS fits of N-doped carbon powders) and on adatoms' sites and magnetism (5 of 6 right, but not Co's site). The search can miss a lower path or minimum. A second one, with other random starts and twice the effort, moved 5 of 58 random cases' barriers by over 0.1 eV: one down by 0.4 eV (53%), and four up by 8 to 14%. Another learned potential led DFT to a barrier over 0.1 eV lower in 2 of 27 (by 4 to 5%), and to such a deeper minimum in 1 of 28 (by 7% of its binding). Cells about twice as large moved 10 barriers by 0.05 eV on average (1.5% of their mean, but 45% of the smallest), and their binding energies by up to 7%, though the cases that depend most on the k-mesh weren't among them. In 4 cases VASP, on the same structures, differed by up to 0.02 eV in the barrier (at most 8%) and up to 0.13 eV in the binding energy (29% of that one)."], "members": [{"member": "no defect", "note": "A trap lies on the path, out of which the atom has to climb about 2.4 eV in r²SCAN+rVV10, more than the barrier from above. The highest hop stays outside the sheet, on one face, so the crossing itself is easier than the barrier. A negative barrier means that those single points put the top's structure under the landing's, so that they show no barrier at that structure. The top is a crossing of two electronic states, and not a smooth saddle. Other functionals would put that crossing elsewhere, so their single points there are probably too low.", "r²SCAN+rVV10": 0.05, "HSE06+rVV10": 0.0, "rev-vdW-DF2": -0.07, "RPBE": 0.06}, {"member": "one Se vacancy in the upper face", "note": "A trap lies on the path, out of which the atom has to climb about 3.4 eV in r²SCAN+rVV10, more than the barrier from above. On the way from below the atom meets a trap, out of which it has to climb about 2.8 eV in r²SCAN+rVV10, more than the barrier from that side. A negative barrier means that those single points put the top's structure under the landing's, so that they show no barrier at that structure. In r²SCAN+rVV10 the cell's moment is 1 μB at the upper landing and 5 at the top, so the barrier assumes that the spin changes freely on the way. In r²SCAN+rVV10 the opening holds the atom 4.5 eV more tightly than the perfect sheet does, so getting away costs more than passing.", "r²SCAN+rVV10": 2.23, "HSE06+rVV10": 2.19, "rev-vdW-DF2": 2.2, "RPBE": 2.07}], "agreement": {"margin": 0.1, "all methods": {"on_each_member's_sign": {"agree": 1, "disagree": 0, "too_close_to_tell": 1}, "on_each_pair's_order": {"agree": 1, "disagree": 0}}, "HSE06+rVV10 against r²SCAN+rVV10": {"on_each_member's_sign": {"agree": 1, "disagree": 0, "too_close_to_tell": 1}, "on_each_pair's_order": {"agree": 1, "disagree": 0}, "mean_difference": -0.045, "mean_absolute_difference_as_percent_of_the_mean_size": 3.9, "mean_absolute_difference_in_changes_between_members_as_percent_of_their_mean_size": 0.5}, "rev-vdW-DF2 against r²SCAN+rVV10": {"on_each_member's_sign": {"agree": 1, "disagree": 0, "too_close_to_tell": 1}, "on_each_pair's_order": {"agree": 1, "disagree": 0}, "mean_difference": -0.075, "mean_absolute_difference_as_percent_of_the_mean_size": 6.6, "mean_absolute_difference_in_changes_between_members_as_percent_of_their_mean_size": 4.1}, "RPBE against r²SCAN+rVV10": {"on_each_member's_sign": {"agree": 1, "disagree": 0, "too_close_to_tell": 1}, "on_each_pair's_order": {"agree": 1, "disagree": 0}, "mean_difference": -0.075, "mean_absolute_difference_as_percent_of_the_mean_size": 7.5, "mean_absolute_difference_in_changes_between_members_as_percent_of_their_mean_size": 7.8}}}, {"quantity": "the atom's binding energy in the deepest minimum that was found at the opening with the sheet's atoms in their places, from the free atom (positive where it binds), in eV", "methods_and_checks": ["Plane-wave PAW DFT in our DFT code, on a neutral, free-standing sheet. r²SCAN+rVV10 (in TaS₂ and NbS₂, rev-vdW-DF2) relaxed the minima and paths, which the learned potential PET-MAD-S 1.6 proposed, and the other functionals are single points at its structures. The barriers are unchecked, as we found no measured one for a metal's passage through a known opening. Against related measurements, mostly on supported sheets or bulk crystals, r²SCAN+rVV10 missed two of our marks. Taking a top under the free atom's energy plus 0.3 eV as passable, it gave 4 of 5 reported outcomes (3 of them inferred with DFT's help), but not the only one that was blocked, Au at bilayer silica. For K on graphene it gave a binding 46% (0.46 eV) stronger, and a height just over 7% lower, than those on graphite, against marks of 25% and 7%. It met our marks on 6 bond lengths in graphene's holes (1.2% off on average; 4 are EXAFS fits of N-doped carbon powders) and on adatoms' sites and magnetism (5 of 6 right, but not Co's site). The search can miss a lower path or minimum. A second one, with other random starts and twice the effort, moved 5 of 58 random cases' barriers by over 0.1 eV: one down by 0.4 eV (53%), and four up by 8 to 14%. Another learned potential led DFT to a barrier over 0.1 eV lower in 2 of 27 (by 4 to 5%), and to such a deeper minimum in 1 of 28 (by 7% of its binding). Cells about twice as large moved 10 barriers by 0.05 eV on average (1.5% of their mean, but 45% of the smallest), and their binding energies by up to 7%, though the cases that depend most on the k-mesh weren't among them. In 4 cases VASP, on the same structures, differed by up to 0.02 eV in the barrier (at most 8%) and up to 0.13 eV in the binding energy (29% of that one)."], "members": [{"member": "no defect", "note": "The top is a crossing of two electronic states, and not a smooth saddle. Other functionals would put that crossing elsewhere, so their single points there are probably too low.", "r²SCAN+rVV10": 3.67, "HSE06+rVV10": 3.78, "rev-vdW-DF2": 4.34, "RPBE": 3.53}, {"member": "one Se vacancy in the upper face", "r²SCAN+rVV10": 5.77, "HSE06+rVV10": 5.9, "rev-vdW-DF2": 6.13, "RPBE": 5.23}], "agreement": {"margin": 0.1, "all methods": {"on_each_member's_sign": {"agree": 2, "disagree": 0}, "on_each_pair's_order": {"agree": 1, "disagree": 0}}, "HSE06+rVV10 against r²SCAN+rVV10": {"on_each_member's_sign": {"agree": 2, "disagree": 0}, "on_each_pair's_order": {"agree": 1, "disagree": 0}, "mean_difference": 0.12, "mean_absolute_difference_as_percent_of_the_mean_size": 2.5, "mean_absolute_difference_in_changes_between_members_as_percent_of_their_mean_size": 1.0}, "rev-vdW-DF2 against r²SCAN+rVV10": {"on_each_member's_sign": {"agree": 2, "disagree": 0}, "on_each_pair's_order": {"agree": 1, "disagree": 0}, "mean_difference": 0.515, "mean_absolute_difference_as_percent_of_the_mean_size": 10.9, "mean_absolute_difference_in_changes_between_members_as_percent_of_their_mean_size": 14.8}, "RPBE against r²SCAN+rVV10": {"on_each_member's_sign": {"agree": 2, "disagree": 0}, "on_each_pair's_order": {"agree": 1, "disagree": 0}, "mean_difference": -0.34, "mean_absolute_difference_as_percent_of_the_mean_size": 7.2, "mean_absolute_difference_in_changes_between_members_as_percent_of_their_mean_size": 19.0}}}]}